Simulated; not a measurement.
{"formula": "GdC12H5O6N2·2H2O", "space_group": "Cc", "property": "a calculation that gave no result", "of": {"calculation": "the peeling of one layer"}, "method": {"name": "the peeling of one layer, for the crystal as relaxed in r²SCAN+rVV10", "program": "The DFT code for the ground state"}, "notes": ["The remaining notes are on the crystal's structure and ground state.", "The gap in r²SCAN+rVV10 is typically 20 to 30% too narrow, by our tests.", "r²SCAN+rVV10 can choose the wrong magnetic order, or give one to a crystal that really has none."], "caution": "Some of these results are doubtful; see the notes after them.", "structure": {"cell": {"a": 17.571, "b": 10.232, "c": 7.278, "beta": 97.23}, "sites": [["N", "4a", 0, 0.0906, 0], ["N", "4a", 0.0276, 0.3217, 0.8662], ["H", "4a", 0.1172, 0.2152, 0.4132], ["H", "4a", 0.1102, 0.4042, 0.2329], ["H", "4a", 0.2054, 0.0943, 0.8815], ["H", "4a", 0.2281, 0.4547, 0.8023], ["H", "4a", 0.2386, 0.1379, 0.3235], ["H", "4a", 0.2594, 0.2243, 0.1585], ["H", "4a", 0.2823, 0.1988, 0.739], ["H", "4a", 0.3355, 0.0784, 0.7273], ["H", "4a", 0.488, 0.2645, 0.0255], ["Gd", "4a", 0.3944, 0.2397, 0.4553], ["C", "4a", 0.0131, 0.1415, 0.5025], ["C", "4a", 0.0361, 0.4449, 0.8118], ["C", "4a", 0.0691, 0.1057, 0.9421], ["C", "4a", 0.0837, 0.1301, 0.441], ["C", "4a", 0.0884, 0.2419, 0.8962], ["C", "4a", 0.107, 0.4965, 0.7826], ["C", "4a", 0.1139, 0.0065, 0.4123], ["C", "4a", 0.1639, 0.2898, 0.8805], ["C", "4a", 0.1711, 0.4191, 0.8189], ["C", "4a", 0.399, 0.4684, 0.1139], ["C", "4a", 0.465, 0.0241, 0.7798], ["C", "4a", 0.4734, 0.472, 0.0345], ["O", "4a", 0.1811, -0.0001, 0.3487], ["O", "4a", 0.2256, 0.2186, 0.9227], ["O", "4a", 0.2682, 0.2142, 0.2935], ["O", "4a", 0.3077, 0.1472, 0.6511], ["O", "4a", 0.36, 0.4279, 0.6096], ["O", "4a", 0.3808, 0.3626, 0.185], ["O", "4a", 0.4035, 0.0267, 0.3243], ["O", "4a", 0.4688, 0.1355, 0.7096]], "relaxed_in": "r²SCAN+rVV10", "starting_structure": "a measured one from the Crystallography Open Database"}, "ground_state": {"method": "r²SCAN+rVV10", "program": "dft", "energy_above_hull_meV_per_atom": 171, "magnetic_order": "ferromagnetic", "kind_of_order_is_decided_in_this_method": false}, "notes_on_the_results": {"notes": ["Those differ slightly, which adds to the error of any difference between the runs, and can by itself fail a check.", "One of the crystal's layers was to be taken out into vacuum, but the free layer's band gap or moments differ so much from the crystal's that its magnetic electrons may have settled in another state, so the two energies aren't compared.", "The remaining notes are on the crystal's structure and ground state.", "The magnetic order is undecided, since the lowest states are too close to rank with confidence."]}, "run_times": {"this_calculation": ["r²SCAN+rVV10 single point, 2 runs (64 atoms, spin-polarised): 55 s (12 k-points, cell with vacuum) and 80 s (48 k-points) on 16 vCPUs (AMD EPYC).", "r²SCAN+rVV10 single point (64 atoms, 12 k-points, spin-polarised, cell with vacuum): 5.8 min on 16 vCPUs (AMD EPYC).", "Together these used 2.2 vCPU-hours."]}}